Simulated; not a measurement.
{"formula": "Ti3CuGa2", "space_group": "P4/mmm", "property": "magnetic ground state among collinear orders", "method": {"name": "r²SCAN", "program": "dft", "known_error": "On metals with no moment on V to Ni or in an f shell in our tests, it told rightly whether a magnet has a net moment or is an antiferromagnet in 4 of 7, gave moments to 7 of 18 that have no magnetic order, and made weak magnets' moments several times too large. Its competing phases and elements may have used any of our builds. Put on one zero, their energies agreed within 0.13 meV per atom in nine of ten, but about one magnetic run in fifty ended in another state."}, "notes": ["The moments are spins alone, and a site's is that within a sphere whose radius is about 0.4 of its atom's shortest bond.", "A label such as Ti1 counts that element's sites, in the structure's order.", "r²SCAN can give a metal moments that are too large, or that the real one lacks, and can choose the wrong order."], "caution": "Some of these results are doubtful; see the notes after them.", "structure": {"cell": {"a": 2.787, "c": 11.629}, "sites": [["Ti", "1a", 0, 0, 0], ["Ti", "2g", 0, 0, 0.342], ["Cu", "1d", 0.5, 0.5, 0.5], ["Ga", "2h", 0.5, 0.5, 0.1703]], "relaxed_in": "r²SCAN", "starting_structure": "a calculated one from the Alexandria database"}, "values": {"magnetic_order": "antiferromagnetic", "kind_of_order_is_decided_in_this_method": false, "net_moment_μB_per_formula_unit": 0.0, "site_moments_μB": {"Ti1": [0.03, -0.03], "Ti2": [0.64, -0.64], "Cu": [0.06, -0.06, 0.0]}, "list_of_orders": [{"order": "parallel spins", "energy_meV_per_magnetic_atom": 0}, {"order": "spins opposed in none of the Ti2–Ti2 pairs at 2.79 Å, all at 3.65 Å and none at 7.97 Å", "energy_meV_per_magnetic_atom": 0.1}, {"order": "spins opposed in none of the Ti2–Ti2 pairs at 2.79 Å, none at 3.65 Å and all at 7.97 Å", "energy_meV_per_magnetic_atom": 1.9}, {"order": "the ground state's order (spins opposed in 1/4 of the Ti2–Ti2 pairs at 2.79 Å, none at 3.65 Å and none at 7.97 Å)", "energy_meV_per_magnetic_atom": 3.1}]}, "ground_state": {"method": "r²SCAN", "program": "dft", "energy_above_hull_meV_per_atom": 48}, "notes_on_the_results": {"notes": ["By their coarse meshes of k-points, the list's energies can be several meV off.", "Another structure of this formula, one from Alexandria in space group Cmmm, lies 25 meV per atom below the crystal.", "The magnetic order is undecided, since the lowest states are too close to rank with confidence. One of them has a net moment of 1.6 μB per formula unit, and the values are for another. Spins are opposed in 1/4 of the Ti2–Ti2 pairs at 2.79 Å and in none at 3.68 Å. The spins form (100) layers 2.8 Å apart, two up and two down.", "This is the lowest state found from 15 collinear starts. The list's distances and energies, per magnetic atom, are from rougher runs with fewer k-points, on the structure relaxed from parallel spins. With the two compared states relaxed and with the full k-points, this state lies 4.0 meV per magnetic atom below parallel spins. The list leaves out further states, from +4.4 up. The atoms that count as magnetic here are 2/3 of the Ti.", "In its magnetic order, a distortion strains the crystal by up to 0.5% and shifts atoms by up to 0.02 Å, which is averaged out in the structure that is given."]}}